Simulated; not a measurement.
{"formula": "HgCd2Se3", "space_group": "Cc", "property": "vacancy", "of": {"defect": "Cd vacancy", "site": ["Cd", "4a", 0.4986, 0.083, 0.5007], "charge": 0}, "method": {"name": "r²SCAN+rVV10 supercell, relaxed in a fixed cell", "program": "dft", "known_error": "In 25 pure metals the vacancy's energy was 0.3 eV from the measured one on average and up to 1.1 eV off, and five vacancies other than O's in compounds with a gap were 0.2 to 1.1 eV too low; no alloy or metallic compound was checked, and of magnetic compounds only two oxides, whose O vacancies were 0.3 and 0.9 eV too high."}, "notes": ["It is in a supercell of 60 atoms that repeats every 12.2 Å.", "In the compound the chemical potential of Cd is at most its element's, and wherever it is lower, the vacancy costs less by as much.", "Only the neutral defect was calculated, though in a crystal with a gap a charged one may cost less.", "An element's sites are numbered in the order in which the structure lists them.", "The values leave out spin–orbit coupling.", "The remaining notes are on the crystal's structure and ground state.", "With spin–orbit coupling a gap in r²SCAN+rVV10 is usually too narrow, so it needn't be nearer the real one than the gap without."], "caution": "The crystal's structure or ground state is in some doubt; see the notes after the results.", "structure": {"cell": {"a": 7.488, "b": 12.97, "c": 7.495, "beta": 109.52}, "sites": [["Hg", "4a", 0, 0.0839, 0], ["Cd", "4a", 0.0005, 0.25, 0.5007], ["Cd", "4a", 0.4986, 0.083, 0.5007], ["Se", "4a", 0.3732, 0.4159, 0.1234], ["Se", "4a", 0.3744, 0.2486, 0.627], ["Se", "4a", 0.3773, 0.0836, 0.127]], "relaxed_in": "r²SCAN+rVV10", "starting_structure": "a calculated one from the Alexandria database"}, "values": {"formation_energy_with_its_atom_put_in_its_element_eV": 3.12, "element_as": "hcp Cd (space group P6_3/mmc)", "change_of_net_moment_muB": 0.0}, "ground_state": {"method": "r²SCAN+rVV10", "program": "dft", "energy_above_hull_meV_per_atom": 12, "magnetic_order": "none"}, "notes_on_the_results": {"notes": ["Of the sites that DFT relaxed, the cheapest is Cd2. With no atom moved, it would take 3.82 eV in a run without spin, and perhaps far less with spin.", "Relaxing moves the nearest atoms: 4 Se by 0.29 to 0.71 Å inwards. The only distance that shortens by 0.4 Å or more, to under 3.6 Å, is Se–Se, from 4.29 to 2.41 Å. One further Hg atom moves by 0.7 Å.", "The crystal's gap in r²SCAN+rVV10 is 0.43 eV, and the vacancy leaves no level deep in it, and no free electrons or holes.", "A learned potential (PET-OMat) gave DFT its first guesses, and found no other low minimum by pushing the atoms around this vacancy. Eight further starting structures for DFT had a new bond between two of the vacancy's anions. One of those gave the lowest form. Also relaxed: Cd1 from its first guess, 0.12 eV higher (its largest move is Se's 0.33 Å); Cd2 from its first guess, 0.12 eV higher (its largest move is Se's 0.32 Å); Cd2 from a starting structure with bonded anions, 0.16 eV higher (its largest move is Se's 1.00 Å and its shortest new contact is Se–Se at 2.40 Å); Cd1 from a pushed guess, 0.18 eV higher; Cd2 from a starting structure with bonded anions, 0.18 eV higher; Cd1 from a starting structure with bonded anions, 0.26 eV higher; Cd2 from a starting structure with bonded anions, 0.27 eV higher.", "The remaining notes are on the crystal's structure and ground state.", "In r²SCAN+rVV10, a gap as narrow as this crystal's is often half the real one, or less."]}, "run_times": {"this_property": ["The learned potential PET-OMat, relaxations of a supercell with a vacancy (59 atoms, 2 defect positions): 31 s on 16 vCPUs (AMD EPYC).", "r²SCAN+rVV10 relaxation in a fixed cell, 11 runs (59 atoms, 6 k-points): from 32 s (4 steps) to 2.9 min (8 steps) on 16 vCPUs, summing to 18 min.", "r²SCAN+rVV10 relaxation in a fixed cell, 3 runs (6 k-points): from 6 s (60 atoms, 6 steps) to 6 s (59 atoms, 7 steps) on one H100 GPU, summing to 18 s.", "r²SCAN+rVV10 single point, 29 runs: from 14 s (12 atoms, 30 k-points) to 10 min (59 atoms, 6 k-points, spin-polarised) on 4 vCPUs, summing to 1.9 h.", "r²SCAN+rVV10 single point, 4 runs: from 19 s (12 atoms, 120 k-points) to 3.6 min (59 atoms, 24 k-points) on 16 vCPUs, summing to 9.3 min.", "Together these used 15 vCPU-hours and 18 s of an H100.", "Its runs, timed or not, include those on the perfect crystal, but not any shared ones behind its element's energy."]}}